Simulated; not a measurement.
{"formula": "Ta3Al3C", "space_group": "Fd-3m", "property": "electric field gradients and quadrupole couplings", "method": {"name": "r²SCAN", "program": "dft", "known_error": "In our tests on 74 crystals, 83 quadrupole couplings of various elements lay typically 10% from the measured ones, and within 25% four times in five, though small ones can be far off."}, "notes": ["The gradients are for atoms at rest. Vzz is the tensor's principal value of largest size. A coupling is the size of eQVzz/h, for the isotope's tabulated quadrupole moment Q (Stone, IAEA, INDC(NDS)-0833, 2021). A site's number counts its element's sites in the structure's order.", "Spin–orbit coupling is left out, which can move the gradients at and beside Ta. In our tests it moved some heavy elements' by next to nothing, and Bi's in Bi₂Se₃ by over half."], "caution": "Some of these results are doubtful; see the notes after them.", "values": {"sites": {"Ta": {"Vzz_1e21_V_per_m2": -34.3, "asymmetry": 0.04, "isotope": "181Ta", "quadrupole_coupling_size_MHz": 2628, "highest_NQR_line_MHz": 563}, "Al1": {"Vzz_1e21_V_per_m2": 0.7, "asymmetry": 0.0, "Vzz_axis": "along ⟨111⟩", "isotope": "27Al", "quadrupole_coupling_size_MHz": 2.5, "highest_NQR_line_MHz": 0.749}, "Al2": {"Vzz_1e21_V_per_m2": 0.77, "asymmetry": 0.0, "Vzz_axis": "along ⟨111⟩", "isotope": "27Al", "quadrupole_coupling_size_MHz": 2.74, "highest_NQR_line_MHz": 0.822}, "C": {"Vzz_1e21_V_per_m2": -0.23, "asymmetry": 0.0}}}, "structure": {"origin_choice": 2, "cell": {"a": 11.737}, "sites": [["Ta", "48f", 0.4351, 0.125, 0.125], ["Al", "16c", 0, 0, 0], ["Al", "32e", 0.2123, 0.2123, 0.2123], ["C", "16d", 0.5, 0.5, 0.5]], "relaxed_in": "r²SCAN", "starting_structure": "a calculated one from the Alexandria database"}, "ground_state": {"method": "r²SCAN", "program": "dft", "energy_above_hull_meV_per_atom": 49, "magnetic_order": "none"}, "notes_on_the_results": {"notes": ["By Löwdin's projections, Al1's p orbital along the axis of Vzz holds 0.70 electrons, and the two across it 0.80 each on average; Al2's p orbital along the axis of Vzz holds 0.79 electrons, and the two across it 0.82 each on average. These counts move charge from anions to cations, so they compare only between sites with like neighbours, and to about 0.03 electron. In our tests an imbalance of under 0.2 electron followed the gradient poorly.", "At Ta and C, a coarser mesh of k-points may change the gradient by up to a quarter, or by 0.04 × 10²¹ V/m² where it is small."]}, "run_times": {"this_property": ["r²SCAN single point with electric field gradients (28 atoms, 7×7×7 k-mesh): 8 s on 16 vCPUs (AMD EPYC).", "r²SCAN single point with electric field gradients (28 atoms, 5×5×5 k-mesh): 16 s on 4 vCPUs (AMD EPYC).", "r²SCAN single point (28 atoms, 6×6×6 k-mesh): 27 s on 4 vCPUs (AMD EPYC).", "Together these used 5.0 vCPU-minutes."]}}